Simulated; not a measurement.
{"formula": "C12H12N2O4", "space_group": "P-1", "property": "electric field gradients and quadrupole couplings", "method": {"name": "r²SCAN+rVV10", "program": "dft", "known_error": "In our tests on 74 crystals, 83 quadrupole couplings of various elements lay typically 10% from the measured ones, and within 25% four times in five, though small ones can be far off."}, "notes": ["The gradients are for atoms at rest. Vzz is the tensor's principal value of largest size. A coupling is the size of eQVzz/h, for the isotope's tabulated quadrupole moment Q (Stone, IAEA, INDC(NDS)-0833, 2021). A site's number counts its element's sites in the structure's order.", "Our tests had no ²H, and no ¹⁴N in a molecule. Where water or a CH₃, NH₃ or NH₄ group turns, a measured coupling is an average, and can be far smaller.", "The remaining notes are on the crystal's structure and ground state.", "In a crystal of molecules, the gap in r²SCAN+rVV10 was typically 35 to 45% narrower than by G₀W₀ in our tests."], "caution": "Some of these results are doubtful; see the notes after them.", "values": {"sites": {"C1": {"Vzz_1e21_V_per_m2": 1.24, "asymmetry": 0.16}, "C2": {"Vzz_1e21_V_per_m2": -2.24, "asymmetry": 0.56}, "C3": {"Vzz_1e21_V_per_m2": -2.48, "asymmetry": 0.31}, "C4": {"Vzz_1e21_V_per_m2": 3.35, "asymmetry": 0.07}, "C5": {"Vzz_1e21_V_per_m2": 3.35, "asymmetry": 0.1}, "C6": {"Vzz_1e21_V_per_m2": -2.31, "asymmetry": 0.16}, "C7": {"Vzz_1e21_V_per_m2": 3.68, "asymmetry": 0.35}, "C8": {"Vzz_1e21_V_per_m2": 2.88, "asymmetry": 0.32}, "C9": {"Vzz_1e21_V_per_m2": 2.49, "asymmetry": 0.54}, "C10": {"Vzz_1e21_V_per_m2": 3.63, "asymmetry": 0.73}, "C11": {"Vzz_1e21_V_per_m2": 3.0, "asymmetry": 0.15}, "C12": {"Vzz_1e21_V_per_m2": 3.5, "asymmetry": 0.14}, "H1": {"Vzz_1e21_V_per_m2": 2.97, "asymmetry": 0.08, "isotope": "2H", "quadrupole_coupling_size_MHz": 0.205, "highest_NQR_line_MHz": 0.158}, "H2": {"Vzz_1e21_V_per_m2": 2.77, "asymmetry": 0.03, "isotope": "2H", "quadrupole_coupling_size_MHz": 0.191, "highest_NQR_line_MHz": 0.145}, "H3": {"Vzz_1e21_V_per_m2": 2.67, "asymmetry": 0.05, "isotope": "2H", "quadrupole_coupling_size_MHz": 0.184, "highest_NQR_line_MHz": 0.141}, "H4": {"Vzz_1e21_V_per_m2": 2.8, "asymmetry": 0.04, "isotope": "2H", "quadrupole_coupling_size_MHz": 0.194, "highest_NQR_line_MHz": 0.147}, "H5": {"Vzz_1e21_V_per_m2": 2.92, "asymmetry": 0.04, "isotope": "2H", "quadrupole_coupling_size_MHz": 0.202, "highest_NQR_line_MHz": 0.154}, "H6": {"Vzz_1e21_V_per_m2": 2.92, "asymmetry": 0.04, "isotope": "2H", "quadrupole_coupling_size_MHz": 0.202, "highest_NQR_line_MHz": 0.154}, "H7": {"Vzz_1e21_V_per_m2": 2.22, "asymmetry": 0.17, "isotope": "2H", "quadrupole_coupling_size_MHz": 0.154, "highest_NQR_line_MHz": 0.122}, "H8": {"Vzz_1e21_V_per_m2": 2.24, "asymmetry": 0.18, "isotope": "2H", "quadrupole_coupling_size_MHz": 0.155, "highest_NQR_line_MHz": 0.123}, "H9": {"Vzz_1e21_V_per_m2": 1.71, "asymmetry": 0.19, "isotope": "2H", "quadrupole_coupling_size_MHz": 0.118, "highest_NQR_line_MHz": 0.094}, "H10": {"Vzz_1e21_V_per_m2": 2.64, "asymmetry": 0.1, "isotope": "2H", "quadrupole_coupling_size_MHz": 0.182, "highest_NQR_line_MHz": 0.141}, "H11": {"Vzz_1e21_V_per_m2": 2.91, "asymmetry": 0.03, "isotope": "2H", "quadrupole_coupling_size_MHz": 0.201, "highest_NQR_line_MHz": 0.153}, "H12": {"Vzz_1e21_V_per_m2": 2.8, "asymmetry": 0.04, "isotope": "2H", "quadrupole_coupling_size_MHz": 0.194, "highest_NQR_line_MHz": 0.147}, "O1": {"Vzz_1e21_V_per_m2": -13.1, "asymmetry": 0.45, "isotope": "17O", "quadrupole_coupling_size_MHz": 8.09, "highest_NQR_line_MHz": 2.34}, "O2": {"Vzz_1e21_V_per_m2": 12.0, "asymmetry": 0.07, "isotope": "17O", "quadrupole_coupling_size_MHz": 7.41, "highest_NQR_line_MHz": 2.22}, "O3": {"Vzz_1e21_V_per_m2": 10.3, "asymmetry": 0.99, "isotope": "17O", "quadrupole_coupling_size_MHz": 6.35, "highest_NQR_line_MHz": 1.68}, "O4": {"Vzz_1e21_V_per_m2": -14.6, "asymmetry": 0.16, "isotope": "17O", "quadrupole_coupling_size_MHz": 9.05, "highest_NQR_line_MHz": 2.7}, "N1": {"Vzz_1e21_V_per_m2": 3.09, "asymmetry": 0.56, "Vzz_axis": "at 87° to the line to its nearest atom, an H", "isotope": "14N", "quadrupole_coupling_size_MHz": 1.53, "highest_NQR_line_MHz": 1.36}, "N2": {"Vzz_1e21_V_per_m2": 3.14, "asymmetry": 0.9, "Vzz_axis": "at 90° to the line to its nearest atom, an H", "isotope": "14N", "quadrupole_coupling_size_MHz": 1.55, "highest_NQR_line_MHz": 1.52}}}, "structure": {"cell": {"a": 6.908, "b": 8.915, "c": 9.662, "alpha": 74.6, "beta": 71.58, "gamma": 77.05}, "sites": [["C", "2i", 0.0491, 0.4341, 0.1867], ["C", "2i", 0.0704, 0.3123, 0.7063], ["C", "2i", 0.0696, 0.466, 0.7049], ["C", "2i", 0.2306, 0.0068, 0.1487], ["C", "2i", 0.247, 0.9742, 0.0128], ["C", "2i", 0.2794, 0.4094, 0.4922], ["C", "2i", 0.2867, 0.9322, 0.4022], ["C", "2i", 0.3147, 0.8948, 0.254], ["C", "2i", 0.3474, 0.8281, 0.9804], ["C", "2i", 0.3564, 0.7874, 0.8385], ["C", "2i", 0.4206, 0.7507, 0.2195], ["C", "2i", 0.4366, 0.7169, 0.0838], ["H", "2i", 0.0132, 0.775, 0.2112], ["H", "2i", 0.0545, 0.6137, 0.8498], ["H", "2i", 0.149, 0.3357, 0.2371], ["H", "2i", 0.1464, 0.5029, 0.0897], ["H", "2i", 0.1503, 0.1183, 0.1762], ["H", "2i", 0.1819, 0.0609, 0.931], ["H", "2i", 0.2261, 0.1782, 0.533], ["H", "2i", 0.2409, 0.637, 0.5363], ["H", "2i", 0.2908, 0.8674, 0.6498], ["H", "2i", 0.3876, 0.4164, 0.3826], ["H", "2i", 0.4918, 0.6652, 0.2992], ["H", "2i", 0.4853, 0.3964, 0.9412], ["O", "2i", 0.2485, 0.0733, 0.4109], ["O", "2i", 0.2803, 0.9043, 0.7453], ["O", "2i", 0.3031, 0.8159, 0.5107], ["O", "2i", 0.4236, 0.6544, 0.8145], ["N", "2i", 0.201, 0.2806, 0.5737], ["N", "2i", 0.2027, 0.5233, 0.5696]], "relaxed_in": "r²SCAN+rVV10", "starting_structure": "a measured one from the Crystallography Open Database"}, "ground_state": {"method": "r²SCAN+rVV10", "program": "dft", "energy_above_hull_meV_per_atom": 160, "magnetic_order": "none"}, "notes_on_the_results": {"notes": ["By Löwdin's projections, N1's p orbital along the axis of Vzz holds 1.18 electrons, and the two across it 1.38 each on average; N2's p orbital along the axis of Vzz holds 1.18 electrons, and the two across it 1.40 each on average. These counts move charge from anions to cations, so they compare only between sites with like neighbours, and to about 0.03 electron. In our tests such counts followed large changes of a gradient, but not always those of about 10%.", "Where the asymmetry is near 1, Vzz's sign and axis say little.", "The remaining notes are on the crystal's structure and ground state.", "Its volume ends 7% smaller than in the measured structure from which it began. The calculation leaves out thermal and zero-point expansion."]}, "run_times": {"this_property": ["r²SCAN+rVV10 single point with electric field gradients (60 atoms, 90 k-points): 23 s on 16 vCPUs (AMD EPYC).", "r²SCAN+rVV10 single point (60 atoms, 90 k-points): 52 s on 16 vCPUs (Intel Xeon).", "Together these used 20 vCPU-minutes."]}}